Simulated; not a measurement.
{"series": "Ions by the loss of OMe from Al(OMe)X2, in the gas", "what_changes": "the ligand X", "about": "These values are gathered from the members' own records, and the series may have further members that aren't given here. A pair of members is compared in the methods that have both. The methods disagree on it if two put it in opposite orders, each by more than any stated margin, and it's otherwise too close to tell if one is within that margin. Signs are counted likewise. A percentage is null where the mean size is within the margin. Agreement between methods doesn't show that they're right.", "quantities": [{"quantity": "the threshold at 0 K of dissociative attachment, with the electron on what is lost, in eV", "methods_and_checks": ["A threshold is the least energy that an electron has to bring for the parts at rest, with no barrier or resonance calculated, and a negative one means that the step gives out energy. Single points in PySCF, in a triple-zeta basis with diffuse functions (quadruple zeta for CCSD(T)), on ωB97X-D3(BJ) structures, with a shared spin–orbit shift and, unless the value is vertical, zero-point energy. A member may never have been made. Each ion has the lowest form that any start reached. Other isomers weren't searched for, and may lie lower. Thresholds of attachment aren't checked against measurements."], "members": [{"member": "e⁻ + AlH2(OMe) → AlH2 + OCH3⁻ (X = H)", "ωB97M-V": 3.5, "PBE0-D3(BJ)": 3.26, "r²SCAN-D4": 3.26, "B2GP-PLYP-D3(BJ)": 3.46, "CCSD(T)": 3.47}, {"member": "e⁻ + AlMe2(OMe) → AlMe2 + OCH3⁻ (X = Me)", "ωB97M-V": 3.58, "PBE0-D3(BJ)": 3.33, "r²SCAN-D4": 3.33, "B2GP-PLYP-D3(BJ)": 3.51, "CCSD(T)": 3.55}, {"member": "e⁻ + AlCl2(OMe) → AlCl2 + OCH3⁻ (X = Cl)", "ωB97M-V": 3.38, "PBE0-D3(BJ)": 3.15, "r²SCAN-D4": 3.14, "B2GP-PLYP-D3(BJ)": 3.35, "CCSD(T)": 3.39}], "agreement": {"margin": 0.05, "all methods": {"on_each_member's_sign": {"agree": 3, "disagree": 0}, "on_each_pair's_order": {"agree": 2, "disagree": 0, "too_close_to_tell": 1}}, "PBE0-D3(BJ) against ωB97M-V": {"on_each_member's_sign": {"agree": 3, "disagree": 0}, "on_each_pair's_order": {"agree": 3, "disagree": 0}, "mean_difference": -0.24, "mean_absolute_difference_as_percent_of_the_mean_size": 6.9, "mean_absolute_difference_in_changes_between_members_as_percent_of_their_mean_size": 10.0}, "r²SCAN-D4 against ωB97M-V": {"on_each_member's_sign": {"agree": 3, "disagree": 0}, "on_each_pair's_order": {"agree": 3, "disagree": 0}, "mean_difference": -0.243, "mean_absolute_difference_as_percent_of_the_mean_size": 7.0, "mean_absolute_difference_in_changes_between_members_as_percent_of_their_mean_size": 5.0}, "B2GP-PLYP-D3(BJ) against ωB97M-V": {"on_each_member's_sign": {"agree": 3, "disagree": 0}, "on_each_pair's_order": {"agree": 2, "disagree": 0, "too_close_to_tell": 1}, "mean_difference": -0.0467, "mean_absolute_difference_as_percent_of_the_mean_size": 1.3, "mean_absolute_difference_in_changes_between_members_as_percent_of_their_mean_size": 20.0}, "CCSD(T) against ωB97M-V": {"on_each_member's_sign": {"agree": 3, "disagree": 0}, "on_each_pair's_order": {"agree": 3, "disagree": 0}, "mean_difference": -0.0167, "mean_absolute_difference_as_percent_of_the_mean_size": 0.7, "mean_absolute_difference_in_changes_between_members_as_percent_of_their_mean_size": 20.0}}}, {"quantity": "the threshold at 0 K of dissociative ionisation, in eV", "methods_and_checks": ["A threshold is the least energy that an electron has to bring for the parts at rest, with no barrier or resonance calculated, and a negative one means that the step gives out energy. Single points in PySCF, in a triple-zeta basis with diffuse functions (quadruple zeta for CCSD(T)), on ωB97X-D3(BJ) structures, with a shared spin–orbit shift and, unless the value is vertical, zero-point energy. A member may never have been made. Each ion has the lowest form that any start reached. Other isomers weren't searched for, and may lie lower. The check that follows covers only the members that are marked as within it. On 16 measured thresholds of dissociative ionisation (of halomethanes, three hydrides and three carbonyls), ωB97M-V is off by a mean of 0.25 eV (2.1%), which passes the limit of 3% that was set beforehand, as do its trends."], "members": [{"member": "e⁻ + AlH2(OMe) → AlH2⁺ + OCH3 + 2 e⁻ (X = H)", "ωB97M-V": 11.93, "PBE0-D3(BJ)": 11.86, "r²SCAN-D4": 11.93, "B2GP-PLYP-D3(BJ)": 12.02, "CCSD(T)": 12.11}, {"member": "e⁻ + AlMe2(OMe) → AlMe2⁺ + OCH3 + 2 e⁻ (X = Me)", "ωB97M-V": 11.03, "PBE0-D3(BJ)": 10.9, "r²SCAN-D4": 10.98, "B2GP-PLYP-D3(BJ)": 11.11, "CCSD(T)": 11.26}, {"member": "e⁻ + AlCl2(OMe) → AlCl2⁺ + OCH3 + 2 e⁻ (X = Cl)", "ωB97M-V": 12.58, "PBE0-D3(BJ)": 12.47, "r²SCAN-D4": 12.49, "B2GP-PLYP-D3(BJ)": 12.66, "CCSD(T)": 12.75}], "agreement": {"margin": 0.05, "all methods": {"on_each_member's_sign": {"agree": 3, "disagree": 0}, "on_each_pair's_order": {"agree": 3, "disagree": 0}}, "PBE0-D3(BJ) against ωB97M-V": {"on_each_member's_sign": {"agree": 3, "disagree": 0}, "on_each_pair's_order": {"agree": 3, "disagree": 0}, "mean_difference": -0.103, "mean_absolute_difference_as_percent_of_the_mean_size": 0.9, "mean_absolute_difference_in_changes_between_members_as_percent_of_their_mean_size": 3.9}, "r²SCAN-D4 against ωB97M-V": {"on_each_member's_sign": {"agree": 3, "disagree": 0}, "on_each_pair's_order": {"agree": 3, "disagree": 0}, "mean_difference": -0.0467, "mean_absolute_difference_as_percent_of_the_mean_size": 0.4, "mean_absolute_difference_in_changes_between_members_as_percent_of_their_mean_size": 5.8}, "B2GP-PLYP-D3(BJ) against ωB97M-V": {"on_each_member's_sign": {"agree": 3, "disagree": 0}, "on_each_pair's_order": {"agree": 3, "disagree": 0}, "mean_difference": 0.0833, "mean_absolute_difference_as_percent_of_the_mean_size": 0.7, "mean_absolute_difference_in_changes_between_members_as_percent_of_their_mean_size": 0.6}, "CCSD(T) against ωB97M-V": {"on_each_member's_sign": {"agree": 3, "disagree": 0}, "on_each_pair's_order": {"agree": 3, "disagree": 0}, "mean_difference": 0.193, "mean_absolute_difference_as_percent_of_the_mean_size": 1.6, "mean_absolute_difference_in_changes_between_members_as_percent_of_their_mean_size": 3.9}}}, {"quantity": "the threshold at 0 K of dissociative attachment, with the electron on what remains, in eV", "methods_and_checks": ["A threshold is the least energy that an electron has to bring for the parts at rest, with no barrier or resonance calculated, and a negative one means that the step gives out energy. Single points in PySCF, in a triple-zeta basis with diffuse functions (quadruple zeta for CCSD(T)), on ωB97X-D3(BJ) structures, with a shared spin–orbit shift and, unless the value is vertical, zero-point energy. A member may never have been made. Each ion has the lowest form that any start reached. Other isomers weren't searched for, and may lie lower. Thresholds of attachment aren't checked against measurements."], "members": [{"member": "e⁻ + AlH2(OMe) → AlH2⁻ + OCH3 (X = H)", "ωB97M-V": 3.85, "PBE0-D3(BJ)": 3.64, "r²SCAN-D4": 3.71, "B2GP-PLYP-D3(BJ)": 4.04, "CCSD(T)": 3.9}, {"member": "e⁻ + AlMe2(OMe) → AlMe2⁻ + OCH3 (X = Me)", "ωB97M-V": 4.11, "PBE0-D3(BJ)": 3.93, "r²SCAN-D4": 4.0, "B2GP-PLYP-D3(BJ)": 4.21, "CCSD(T)": 4.11}, {"member": "e⁻ + AlCl2(OMe) → AlCl2⁻ + OCH3 (X = Cl)", "ωB97M-V": 2.41, "PBE0-D3(BJ)": 2.3, "r²SCAN-D4": 2.44, "B2GP-PLYP-D3(BJ)": 2.6, "CCSD(T)": 2.58}], "agreement": {"margin": 0.05, "all methods": {"on_each_member's_sign": {"agree": 3, "disagree": 0}, "on_each_pair's_order": {"agree": 3, "disagree": 0}}, "PBE0-D3(BJ) against ωB97M-V": {"on_each_member's_sign": {"agree": 3, "disagree": 0}, "on_each_pair's_order": {"agree": 3, "disagree": 0}, "mean_difference": -0.167, "mean_absolute_difference_as_percent_of_the_mean_size": 4.8, "mean_absolute_difference_in_changes_between_members_as_percent_of_their_mean_size": 5.9}, "r²SCAN-D4 against ωB97M-V": {"on_each_member's_sign": {"agree": 3, "disagree": 0}, "on_each_pair's_order": {"agree": 3, "disagree": 0}, "mean_difference": -0.0733, "mean_absolute_difference_as_percent_of_the_mean_size": 2.7, "mean_absolute_difference_in_changes_between_members_as_percent_of_their_mean_size": 10.0}, "B2GP-PLYP-D3(BJ) against ωB97M-V": {"on_each_member's_sign": {"agree": 3, "disagree": 0}, "on_each_pair's_order": {"agree": 3, "disagree": 0}, "mean_difference": 0.16, "mean_absolute_difference_as_percent_of_the_mean_size": 4.6, "mean_absolute_difference_in_changes_between_members_as_percent_of_their_mean_size": 5.3}, "CCSD(T) against ωB97M-V": {"on_each_member's_sign": {"agree": 3, "disagree": 0}, "on_each_pair's_order": {"agree": 3, "disagree": 0}, "mean_difference": 0.0733, "mean_absolute_difference_as_percent_of_the_mean_size": 2.1, "mean_absolute_difference_in_changes_between_members_as_percent_of_their_mean_size": 10.0}}}]}